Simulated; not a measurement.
{"formula": "CaZnSiO4·H2O", "space_group": "Cc", "property": "piezoelectric response", "method": {"name": "r²SCAN, from the Berry phases and stresses of strained cells, the Born charges and the vibrations at Γ, at 0 K", "program": "dft", "known_error": "In our tests of r²SCAN on three crystals like wurtzite, d₃₃ was 2 to 20% from the measured one, and a soft crystal's coefficients, or those whose electrons' and atoms' parts largely cancel, can be much further off."}, "notes": ["The H nuclei's zero-point motion is left out, and can change the response greatly where a hydrogen bond is short or a group of atoms turns easily.", "The coefficients are the independent ones of one domain, in Voigt's notation, with x along a and y in the plane of a and b. e is for a held strain, and d for a free crystal. Both change sign in the inverted crystal.", "The remaining notes are on the crystal's structure and ground state.", "The gap in r²SCAN is typically 20 to 30% too narrow, by our tests."], "structure": {"cell": {"a": 5.111, "b": 15.859, "c": 5.413, "beta": 103.27}, "sites": [["Ca", "4a", 0, 0.0726, 0], ["Zn", "4a", 0.1545, 0.2495, 0.3603], ["H", "4a", 0.2994, 0.0826, 0.5793], ["H", "4a", 0.4717, 0.0125, 0.7533], ["Si", "4a", 0.1647, 0.3619, 0.8788], ["O", "4a", 0.2563, 0.4547, 0.8063], ["O", "4a", 0.2809, 0.3405, 0.1774], ["O", "4a", 0.293, 0.0418, 0.7153], ["O", "4a", 0.2911, 0.2927, 0.7068], ["O", "4a", 0.3365, 0.1438, 0.3112]], "relaxed_in": "r²SCAN", "starting_structure": "a measured one from the Crystallography Open Database"}, "values": {"largest_longitudinal_e_C_per_m2": 0.47, "largest_longitudinal_d_pC_per_N": 3.8, "largest_shear_d_pC_per_N": 5.5, "size_of_hydrostatic_d_pC_per_N": 2.3, "largest_longitudinal_g_mV_m_per_N": 54.6, "largest_thickness_coupling_k2_percent": 2.3, "largest_shear_thickness_coupling_k2_percent": 1.8, "largest_clamped_film_e31f_C_per_m2": 0.27, "largest_harvesting_figure_GPa": 1.1, "e_C_per_m2": {"e11": -0.46, "e12": 0.0, "e13": -0.21, "e15": 0.01, "e24": -0.1, "e26": 0.03, "e31": 0.12, "e32": -0.09, "e33": 0.37, "e35": -0.06}, "d_pC_per_N": {"d11": -3.7, "d12": 2.1, "d13": -0.6, "d15": 0.5, "d24": -1.9, "d26": 0.5, "d31": 0.7, "d32": -2.6, "d33": 2.7, "d35": -1.0}, "elastic_constants_GPa": {"C11": 150, "C12": 62.0, "C13": 66.7, "C22": 132, "C23": 76.7, "C33": 191, "C44": 52.5, "C55": 38.0, "C66": 57.5, "C15": 4.1, "C25": 1.1, "C35": -8.2, "C46": -2.2}}, "ground_state": {"method": "r²SCAN", "program": "dft", "energy_above_hull_meV_per_atom": 0, "magnetic_order": "none"}, "notes_on_the_results": {"notes": ["The longitudinal e is largest in size along (x, y, z) = (−0.97, 0.00, 0.25), at +0.47 C/m². Of that, −0.06 comes from the electrons with the atoms held, and +0.53 from the atoms' shifts.", "A plate's most nearly longitudinal thickness vibration has a coupling k² of up to 2.3%, with the plate's normal along (x, y, z) = (−0.96, 0.00, 0.26). Along it, the static permittivity with the cell held is 7.6, and the stiffness against stretching is 146 GPa. A shear thickness vibration's k² is up to 1.8%, with the normal along (x, y, z) = (−0.68, 0.55, 0.49). Its motion is along (x, y, z) = (0.56, 0.81, −0.18), with an e of 0.22 C/m² in size and a stiffness at zero field of 40.7 GPa. The static permittivity along that normal is 7.5.", "In a film that its substrate holds in the plane, the transverse coefficient e₃₁,f, which is the charge on its faces for a stretch in the plane, is up to 0.27 C/m² in size, with the film's normal along (x, y, z) = (−0.37, 0.86, 0.35). With that normal, e₃₁,f is +0.27 C/m² for a stretch along (x, y, z) = (−0.42, −0.49, 0.76), against +0.20 for one across that. Of the +0.27, −0.23 comes from the electrons with the atoms held, and +0.50 from the atoms' shifts. The harvesting figure e₃₁,f²/ε is up to 1.1 GPa, with the normal along (x, y, z) = (−0.36, 0.86, 0.35), where the film's relative permittivity is 7.5.", "In size, the largest longitudinal d is 3.8 pC/N, along (x, y, z) = (−0.99, 0.00, 0.17). The largest voltage coefficient g of a plate with electrodes on its faces, which is d over the free crystal's permittivity, both along its normal, is 54.6 mV m/N, along (x, y, z) = (−0.99, 0.00, 0.13). The largest shear coefficient of any cut is 5.5 pC/N in size, with the field along (x, y, z) = (−0.67, 0.00, 0.74), and the shear in the plane normal to the field. The hydrostatic coefficient, which is the polarisation that an equal pressure on all sides gives, is 2.3 pC/N in size."]}, "run_times": {"this_property": ["r²SCAN DFPT Γ-point phonons, permittivity and Born charges with their ground state (20 atoms, 48 k-points, further k-points of its own for the field's response): 39 s on 16 vCPUs (AMD EPYC).", "r²SCAN single point with Berry-phase polarisation, 5 runs (20 atoms, 5×5×5 k-mesh): 16 to 17 s each on 4 vCPUs (AMD EPYC), summing to 82 s.", "r²SCAN single point with Berry-phase polarisation, 4 runs (20 atoms, 5×5×5 k-mesh): 8 to 16 s each on 16 vCPUs, summing to 49 s.", "Together these used 29 vCPU-minutes."]}}